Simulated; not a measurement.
{"formula": "Sc3MgHf2", "space_group": "P4/mmm", "property": "orbital make-up of the electronic states", "method": {"name": "r²SCAN, with Löwdin's projections of the states", "program": "our DFT code", "known_error": "In our tests on 61 crystals, our DFT code and VASP agreed within 0.05 eV on a centre and 1 point on a share nine times in ten, but another choice of orbitals often changes a share by 10 to 60% of itself, and typically moves a centre by 0.1 eV, or by 0.3 for an early metal's d and 0.7 for a metal's p."}, "notes": ["Our DFT code projects the states on free atoms' orbitals, made orthogonal by Löwdin's method, and our own script averages over energy, so counts and shares are approximate.", "A shell's centre is the mean energy of the middle 80% of its filled states, over all its element's atoms, and its marks are the means around their 10% and 90% points. Its count includes its share of the bonds, so a formally empty shell has one too.", "Energies are from the Fermi level, and states are counted down to −17 eV. A shell may have gaps between its marks, so its centre is a mean and needn't be a level. Weight in a distant band can pull a mark far out, and the centre too.", "Densities of states are of both spins, and are converged to about 5%, except beside narrow peaks and in dips. Those at the Fermi level are averaged over about 0.1 eV, so beside a steep edge they take in its tail.", "The rest of the states lies in shells that aren't named, such as most elements' outer s, or in no orbital, as between the atoms. Most metals' empty p shells aren't projected on, so their neighbours' counts and shares take in part of that weight.", "The d shell of Sc is wide enough to take in part of the neighbours' states, so its weight in the filled states and at the Fermi level can be too high.", "These states are calculated without spin–orbit coupling, which would split Hf 5d."], "structure": {"cell": {"a": 3.218, "c": 13.568}, "sites": [["Sc", "1a", 0, 0, 0], ["Sc", "2g", 0, 0, 0.3288], ["Mg", "1d", 0.5, 0.5, 0.5], ["Hf", "2h", 0.5, 0.5, 0.1711]], "relaxed_in": "r²SCAN", "starting_structure": "a calculated one from the Alexandria database"}, "values": {"filled_shells": {"Sc 3d": {"electrons_per_atom": 1.9, "centre_eV": -1.06, "lower_mark_eV": -2.5, "upper_mark_eV": -0.2}, "Hf 5d": {"electrons_per_atom": 3.2, "centre_eV": -1.13, "lower_mark_eV": -2.5, "upper_mark_eV": -0.3}}, "states_at_the_fermi_level_per_eV_per_atom": 1.03, "mean_states_per_eV_per_atom_in_ranges_from_the_fermi_level": {"−1.5 to 0 eV": 1.11, "−0.3 to 0 eV": 1.07, "0 to 0.3 eV": 0.86, "0 to 1.5 eV": 1.07}, "shares_at_the_fermi_level_percent": {"Sc 3d": 43, "Hf 5d": 30, "the rest": 27}, "states_at_the_fermi_level_per_eV_per_atom_of_its_element": {"Sc 3d": 0.87, "Hf 5d": 0.93}}, "ground_state": {"method": "r²SCAN", "program": "our DFT code", "energy_above_hull_meV_per_atom": 38, "magnetic_order": "none"}, "notes_on_the_results": {"notes": ["Within 1.5 eV of the Fermi level the density of states, per eV and atom and averaged over about 0.1 eV, is highest (1.63) at −0.50 eV. It stays above half of that from −1.28 to +1.18 eV. Within 1.5 eV of the Fermi level it is lowest (0.71) at −1.35 eV."]}, "run_times": {"this_property": ["Our DFT code, r²SCAN single point with density of states (6 atoms, 363 k-points, 2,000-point k-mesh for the density of states): 31 s on 4 vCPUs (AMD EPYC)."]}}